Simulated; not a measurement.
{"formula": "Ta4SnGeC2", "space_group": "P-6m2", "property": "Mössbauer parameters", "of": {"nucleus": "119Sn"}, "method": {"name": "r²SCAN", "program": "our DFT code", "known_error": "In our tests its isomer shifts missed 27 measured ones by 0.12 mm/s on average, and its splittings were typically a quarter off, and too large for tin(II)."}, "notes": ["The parameters are for atoms at rest. Velocities are for the γ ray of 23.87 keV. The splitting has the sign of eQVzz, for the excited level's tabulated quadrupole moment Q of −132 mb (Stone, IAEA, INDC(NDS)-0833, 2021).", "The isomer shift is against CaSnO₃ or SnO₂, from the density at the nucleus by a straight line that is fitted to the measured shifts of 27 sites. How well it ranks similar crystals hasn't been tested.", "Spin–orbit coupling is left out, which can move the gradients at and beside Ta and Sn. In our tests it moved some heavy elements' by next to nothing, and Bi's in Bi₂Se₃ by over half.", "The remaining notes are on the crystal's structure and ground state.", "r²SCAN puts grey tin, the reference for Sn, about 0.1 eV per atom too far below white tin, the metal (against the real difference in Mehl et al., arXiv:2010.07168). So a metal's formation energy can be about 0.1 eV too high for each Sn atom, as our fit to measured intermetallics also finds, with a wide scatter. That changes its energy above the hull only where elemental Sn is a competing phase."], "structure": {"cell": {"a": 3.262, "c": 12.949}, "sites": [["Ta", "2g", 0, 0, 0.3512], ["Ta", "2h", "1/3", "2/3", 0.1758], ["Sn", "1a", 0, 0, 0], ["Ge", "1d", "1/3", "2/3", 0.5], ["C", "2i", "2/3", "1/3", 0.2624]], "relaxed_in": "r²SCAN", "starting_structure": "a calculated one from the Open Quantum Materials Database"}, "values": {"sites": {"Sn": {"isomer_shift_mm_per_s": 1.89, "quadrupole_splitting_mm_per_s": 1.8, "Vzz_1e21_V_per_m2": -21.8, "asymmetry": 0, "Vzz_axis": "along c"}}}, "ground_state": {"method": "r²SCAN", "program": "our DFT code", "energy_above_hull_meV_per_atom": 82, "magnetic_order": "none"}, "repeats": [{"of": "a Mössbauer calculation", "report": ["Mössbauer parameters of ¹¹⁹Sn, by VASP in r²SCAN, for the crystal at rest and without moments. Every atom is held where it was in our DFT code's calculation of the quadrupole splitting.", "Sn: quadrupole splitting +1.77 mm/s, from Vzz = −21.3 along c and η = 0.", "Vzz is in 10²¹ V/m², and the splitting is for Q = −132 mb.", "Spin–orbit coupling is left out, which can move the gradients at and beside Ta and Sn.", "By ABINIT in r²SCAN, with every atom held where it was in our DFT code's calculation, the isomer shift of ¹¹⁹Sn is +1.91 mm/s at Sn. ABINIT freezes the core electrons, so it has a straight-line calibration of its own, which misses 27 measured sites by 0.12 mm/s on average.", "ABINIT's shift is for our DFT code's structure, and comes from a line of its own, fitted to nearly the same measured crystals. The number of sites follows from the structure, which the repeat holds, so it isn't checked."]}], "notes_on_the_results": {"notes": ["By Löwdin's projections, Sn's valence shell holds 1.38 s and 2.86 p electrons, of which the p orbital along the axis of Vzz holds 1.16 electrons, and the two across it 0.85 each on average. These counts move charge from anions to cations, so they compare only between sites with like neighbours, and to about 0.03 electron. In our tests such counts followed large changes of a gradient, but not always those of about 10%. In a few test crystals an s electron was worth about +3.6 mm/s of shift, and a p electron −0.4."]}, "run_times": {"this_property": ["Our DFT code, r²SCAN single point with electric field gradients (8 atoms, 4,375 k-points): 14 s on 16 vCPUs (AMD EPYC).", "Our DFT code, r²SCAN single point with electric field gradients (8 atoms, 1,815 k-points): 30 s on 4 vCPUs (AMD EPYC).", "Our DFT code, r²SCAN single point (8 atoms, 900 k-points): 26 s on 4 vCPUs (AMD EPYC).", "Together these used 7.5 vCPU-minutes."]}}